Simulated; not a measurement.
{"formula": "Y6Ir2Ga", "space_group": "Immm", "property": "relaxed structure and formation energy", "method": {"name": "r²SCAN", "program": "dft", "known_error": "On alloys and other crystals with few anions or none in our tests, it missed measured formation enthalpies by 0.05 eV per atom and volumes by 1.5% on average. Its competing phases and elements may have used any of our builds. Put on one zero, their energies agreed within 0.13 meV per atom in nine of ten, but about one magnetic run in fifty ended in another state."}, "notes": ["A learned potential took the relaxation's first steps, and DFT finished it. No distortion of lower symmetry was looked for, except any that an order of spins or orbitals brings, so the crystal may be unstable against one.", "The values with spin–orbit coupling rest on a further run, with no atom moved. All the others leave it out.", "The hull is built from a list of measured and predicted phases of these elements, in the same method. Most of those were relaxed by a learned potential and then loosely by DFT, which in a few left the potential's cell as it was.", "In our tests the cohesive energies of 22 transition metals missed by 0.4 eV per atom on average, and a compound carries its elements' errors in proportion.", "The states at the Fermi level are averaged over about 0.1 eV.", "A label such as Y1 counts that element's sites, in the structure's order.", "The formation energy is relative to hcp Y (ferromagnetic in r²SCAN, unlike the real metal; the moments lower that metal by about 40 meV per Y atom), fcc Ir and α-Ga.", "Our list of phases has no other structure of this formula, so none was compared."], "structure": {"cell": {"a": 9.381, "b": 9.599, "c": 10.219}, "sites": [["Y", "8l", 0, 0.303, 0.2401], ["Y", "8m", 0.1903, 0, 0.1686], ["Y", "8n", 0.2794, 0.3218, 0], ["Ir", "4g", 0, 0.1697, 0], ["Ir", "4i", 0, 0, 0.3719], ["Ga", "2b", 0, 0.5, 0.5], ["Ga", "2d", 0.5, 0, 0.5]], "relaxed_in": "r²SCAN", "before_relaxation": {"source": "a guess, made by putting other elements into another crystal's structure, and relaxing or resizing it with learned potentials", "space_group": "Immm", "cell": {"a": 9.367, "b": 9.576, "c": 10.283}, "sites": [["Y", "8l", 0, 0.3058, 0.2381], ["Y", "8m", 0.1902, 0, 0.1704], ["Y", "8n", 0.2818, 0.3214, 0], ["Ir", "4g", 0, 0.1667, 0], ["Ir", "4i", 0, 0, 0.3715], ["Ga", "2b", 0, 0.5, 0.5], ["Ga", "2d", 0.5, 0, 0.5]]}}, "values": {"formation_energy_eV_per_atom": -0.663, "energy_above_hull_meV_per_atom": 42, "cohesive_energy_eV_per_atom": 5.31, "band_gap_eV": 0.0, "states_at_fermi_level_per_eV_per_atom": 0.67, "unenhanced_sommerfeld_coefficient_mJ_per_K2_per_mol_of_atoms": 1.57, "density_g_per_cm3": 7.13, "volume_Å3_per_atom": 25.56, "magnetic_order": "none", "formation_energy_with_spin_orbit_eV_per_atom": -0.656, "band_gap_with_spin_orbit_eV": 0.0, "states_at_fermi_level_with_spin_orbit_per_eV_per_atom": 0.67, "dimensions_of_bonding": 3, "is_polar": false, "nearest_neighbours_Å": {"Ir–Ir": 2.62, "Y–Ir": 2.74, "Y–Ga": 3.1}, "neighbours": {"Y1": "2 Ir at 2.77 and 3.21 Å, 2 Ga at 3.10 and 3.26 Å and 8 Y (2 at 3.49, 2 at 3.57 and 4 at 3.59 Å)", "Y2": "3 Ir (1 at 2.74 and 2 at 2.97 Å), 1 Ga at 3.38 Å and 10 Y at 3.45 to 3.80 Å", "Y3": "3 Ir (2 at 2.99 and 1 at 3.00 Å), 2 Ga at 3.13 and 3.72 Å and 9 Y at 3.42 to 3.80 Å", "Ir1": "8 Y (2 at 2.77, 4 at 2.97 and 2 at 3.00 Å), 1 Ga at 3.17 Å and 1 Ir at 3.26 Å", "Ir2": "1 Ir at 2.62 Å and 8 Y (2 at 2.74, 4 at 2.99 and 2 at 3.21 Å)", "Ga1": "12 Y (4 at 3.26, 4 at 3.38 and 4 at 3.72 Å) [icosahedron]", "Ga2": "8 Y (4 at 3.10 and 4 at 3.13 Å) and 2 Ir at 3.17 Å"}, "lowest_mixture_of_other_formulas": [{"formula": "Y7Ir3", "space_group": "Pnma", "share_of_atoms": 0.741, "formation_energy_eV_per_atom": -0.713, "structure_is_by_analogy": true}, {"formula": "Y3Ga2", "space_group": "I4/mcm", "share_of_atoms": 0.185, "formation_energy_eV_per_atom": -0.653, "structure_is_from": "the Materials Project"}, {"formula": "YGa", "space_group": "Cmcm", "share_of_atoms": 0.074, "formation_energy_eV_per_atom": -0.764, "structure_is_from": "the Materials Project"}], "energy_above_that_mixture_meV_per_atom": 42}, "notes_on_the_results": {"notes": ["The relaxed crystal is itself among the listed phases, one built by analogy with a form of Y₆Co₂Ga.", "No lower state came from starting with parallel or opposed spins."]}, "run_times": {"relaxation_and_ground_state": ["The learned potential PET-MAD, first guess at the structure, which DFT may not use (18 atoms): 12 s on 4 vCPUs (Intel Xeon).", "r²SCAN single point, 2 runs (18 atoms): 9 s (72 k-points, light settings) and 25 s (3×3×3 k-mesh, spin-polarised) on 4 vCPUs (AMD EPYC).", "r²SCAN single point, 9 runs (18 atoms): from 8 s (192 k-points) to 41 s (72 k-points, spin-polarised, light settings) on 16 vCPUs, summing to 3.1 min.", "r²SCAN relaxation (18 atoms, 96 k-points, 5 steps): 20 s on 16 vCPUs (Intel Xeon).", "r²SCAN single point with band energies (18 atoms, 96 k-points, bands at 107 k-points): 39 s on 16 vCPUs (Intel Xeon).", "r²SCAN single point with density of states (18 atoms, 45 k-points, 360-point k-mesh for the density of states): 17 s on 16 vCPUs (Intel Xeon).", "r²SCAN+SOC single point with density of states (18 atoms, 45 k-points, 360-point k-mesh for the density of states): 70 s on 16 vCPUs (Intel Xeon).", "Together these used 91 vCPU-minutes."]}}